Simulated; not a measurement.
{"formula": "TiAl", "space_group": "Pmma", "property": "electric field gradients and quadrupole couplings", "method": {"name": "r²SCAN", "program": "dft", "known_error": "In our tests on 74 crystals, none a known magnet or with a U, 83 quadrupole couplings lay typically 10% from the measured ones, but small ones can be far off, and in four salts with nearly degenerate d orbitals Fe's Mössbauer splittings were mostly 1.6 to 3 times too large."}, "notes": ["The gradients are for atoms at rest. Vzz is the tensor's principal value of largest size. A coupling is the size of eQVzz/h, for the isotope's tabulated quadrupole moment Q (Stone, IAEA, INDC(NDS)-0833, 2021).", "The gradients are those of the magnetic state, whose order, uneven filling of the orbitals or slight distortion can give a site a gradient or an asymmetry that the structure's symmetry forbids. Where it makes a site's atoms differ, the largest is given. An NQR line leaves out the hyperfine field of that order, which would split it.", "The remaining notes are on the crystal's structure and ground state.", "r²SCAN can give a metal moments that are too large, or that the real one lacks, and can choose the wrong order."], "caution": "Some of these results are doubtful; see the notes after them.", "values": {"sites": {"Ti": {"Vzz_1e21_V_per_m2": -2.46, "asymmetry": 0.09, "isotope": "49Ti", "quadrupole_coupling_size_MHz": 14.7, "highest_NQR_line_MHz": 3.15}, "Al": {"Vzz_1e21_V_per_m2": -1.31, "asymmetry": 0.58, "Vzz_axis": "along c", "isotope": "27Al", "quadrupole_coupling_size_MHz": 4.66, "highest_NQR_line_MHz": 1.32}}}, "structure": {"cell": {"a": 4.564, "b": 2.884, "c": 4.914}, "sites": [["Ti", "2e", 0.25, 0, 0.162], ["Al", "2f", 0.25, 0.5, 0.659]], "relaxed_in": "r²SCAN", "starting_structure": "a calculated one from the Open Quantum Materials Database"}, "ground_state": {"method": "r²SCAN", "program": "dft", "energy_above_hull_meV_per_atom": 27, "magnetic_order": "antiferromagnetic"}, "notes_on_the_results": {"notes": ["By Löwdin's projections, Al's p orbital along the axis of Vzz holds 0.91 electrons, and the two across it 0.79 each on average. These counts move charge from anions to cations, so they compare only between sites with like neighbours, and to about 0.03 electron. In our tests an imbalance of under 0.2 electron followed the gradient poorly.", "At Ti, a coarser mesh of k-points may change the gradient by up to a quarter, or by 0.04 × 10²¹ V/m² where it is small.", "The remaining notes are on the crystal's structure and ground state.", "The crystal lies 27 meV per atom above another structure of this formula, one from the Materials Project in space group P4/mmm."]}, "run_times": {"this_property": ["r²SCAN single point with electric field gradients, 2 runs (8 atoms, spin-polarised): 32 s (1,536 k-points) and 44 s (3,120 k-points) on 16 vCPUs (AMD EPYC).", "r²SCAN single point (8 atoms, 1,872 k-points, spin-polarised): 42 s on 16 vCPUs (AMD EPYC).", "Together these used 31 vCPU-minutes."]}}